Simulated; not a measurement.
{"formula": "KCu4F8", "space_group": "C2/m", "property": "magnetic ground state among collinear orders", "method": {"name": "r²SCAN+U (U = 3 eV on Cu)", "program": "dft", "known_error": "It can choose the wrong order, or give one to a crystal that really has none, and on three antiferromagnets of divalent Cu in our tests, r²SCAN with a U made the strongest coupling 1.3 to 1.9 times the measured one. Its competing phases and elements may have used any of our builds. Put on one zero, their energies agreed within 0.13 meV per atom in nine of ten, but about one magnetic run in fifty ended in another state."}, "notes": ["The moments are spins alone, and a site's is that within a sphere whose radius is about 0.4 of its atom's shortest bond.", "A label such as Cu1 counts that element's sites, in the structure's order."], "caution": "Some of these results are doubtful; see the notes after them.", "structure": {"cell": {"a": 11.48, "b": 5.927, "c": 8.047, "beta": 128.85}, "sites": [["K", "2a", 0, 0, 0], ["Cu", "4h", 0, 0.2493, 0.5], ["Cu", "4i", 0.2633, 0, 0.5205], ["F", "4i", 0.0003, 0, 0.6621], ["F", "4i", 0.4954, 0, 0.336], ["F", "8j", 0.2372, 0.2415, 0.3272]], "relaxed_in": "r²SCAN+U (U = 3 eV on Cu)", "starting_structure": "a calculated one from the Alexandria database"}, "values": {"magnetic_order": "ferromagnetic", "kind_of_order_is_decided_in_this_method": false, "net_moment_μB_per_formula_unit": 3.0, "magnetisation_T": 0.16, "site_moments_μB": {"Cu1": 0.62, "Cu2": 0.6, "F1": 0.07, "F2": 0.07, "F3": 0.07}, "spin_polarisation_at_fermi_level_percent": -100, "whole_band_gap_of_the_insulating_spin_eV": 4.73, "list_of_orders": [{"order": "parallel spins", "energy_meV_per_magnetic_atom": 0}, {"order": "spins opposed in none of the Cu1–Cu1 pairs at 2.96 Å, none of the Cu1–Cu2 pairs at 3.19 Å and all of the Cu2–Cu2 pairs at 6.04 Å", "energy_meV_per_magnetic_atom": 0.2}, {"order": "spins opposed in none of the Cu1–Cu1 pairs at 2.96 Å, all of the Cu1–Cu2 pairs at 3.19 Å and none of the Cu2–Cu2 pairs at 6.04 Å", "energy_meV_per_magnetic_atom": 0.8}, {"order": "spins opposed in all of the Cu1–Cu1 pairs at 2.96 Å, none of the Cu1–Cu2 pairs at 3.19 Å and all of the Cu2–Cu2 pairs at 6.04 Å", "energy_meV_per_magnetic_atom": 3.5}]}, "ground_state": {"method": "r²SCAN+U", "program": "dft", "energy_above_hull_meV_per_atom": 104}, "notes_on_the_results": {"notes": ["By their coarse meshes of k-points, the list's energies can be several meV off.", "The polarisation is averaged over about 0.1 eV, and is negative since it favours the minority spin.", "The lowest calculated mixture of competing phases rests on the fitted energy of Cu, with which that metal's compounds are usually off by 0.1 eV for each of its atoms, and seldom by over 0.3. Alloys and other metal-rich compounds of Cu are left out in r²SCAN+U, and one of them might lower the mixture.", "The magnetic order is undecided, since the lowest states are too close to rank with confidence. One of them has opposed spins and no net moment, and the values are for another.", "This is the lowest state found from 24 collinear starts. The list's distances and energies, per Cu, are from rougher runs with fewer k-points, on the structure relaxed from parallel spins. With the full k-points, and relaxed only where that promised a gain, the best other state lies 0.1 meV per Cu higher. The list leaves out further states, from +0.9 up.", "The electrons with a U may settle in several states, and this is the lowest that a search found in this cell.", "The ground state's Fermi level lies less than 0.1 eV above a gap of about 2.3 eV, with 1 electron between them for every 13 atoms. It is a half-metal, with its gap in the majority spin.", "The crystal comes out as a metal with its U, which suits insulators: a U favours moments, and an order of charges or orbitals that would open a gap can be missed."]}}